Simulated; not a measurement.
{"material": "amorphous Nb₂Zr₂O₉ on GaN", "family": "amorphous insulators on GaN and silicon carbide", "design": {"channel": "GaN", "host": "Zr", "guest": "Nb", "share": 0.5, "nitrogen": 0}, "what": "one periodic stack of amorphous Nb₂Zr₂O₉ and GaN(0001), with two interfaces", "formula": "Ga120Nb16Zr16H18N120O81", "method": "Quenched from the melt with the learned potential PET-MAD, and partly relaxed in r²SCAN with the channel's inner planes held. The barriers use this stack's line-up, HSE06 edges for the channel, and dielectric-dependent PBE0 edges for the vibrating glass. The channel is two mirrored halves, whose backs are capped with hydrogen and face each other across a gap.", "check_against_measurements": {"summary": "Barriers for holes were compared with 18 photoemission values from three groups, mostly of simple oxides on GaN. A change of insulator within one group's values was 0.63 eV off, against 1.03 eV for predicting no change, but among the metal oxides alone it was hardly better than predicting no change. Barriers for electrons failed the same check (1.6 eV off, no better than no change), and oxynitrides, the interface's own dipole and the other properties are unchecked.", "properties": {"barrier for holes": {"bar": "missed, with an error in a change of 0.63 eV, where 0.5 was allowed and predicting no change gives 1.03", "least_change_taken_as_resolved": "0.65 eV"}}, "failed": {"barrier for electrons": "an error in a change of 1.63 eV, against a bar of 0.50 and 1.60 for predicting no change"}}, "known_limit": "Against 12 measured cases on GaN and SiC, ten of this method's conduction edges were within about 0.8 eV, as often high as low. MgO's was about 3 eV too low, and that of an oxide of Al and Ti 1.5 eV too high. So a change in the barrier for electrons between insulators was no better than predicting none.", "caveats": ["By our own rule, a cell is partly crystallised if its cations' strongest Bragg peak is over half a perfect crystal's. Glassy ones have 0.15 to 0.4 of it, and some lie between.", "The hybrid's gaps of these glasses can miss those of real films by about 2 eV either way. Silica's is 9.9 eV against a measured 8.9 (Afanas'ev and Stesmans, 2000), and MgO's barriers on GaN are 2.3 eV for holes and 0.1 for electrons, against a measured 1.2 and 2.8 (Supardan and colleagues, 2019)."], "against_photoemission": "This very pair wasn't compared. In the check's ZrO₂ on GaN, the insulator's conduction edge over the channel's valence edge is 0.32 eV below one group's measured value, and the barrier for holes is 0.75 eV above one group's measured value. This design may miss by another amount.", "quench_ps": 13.8, "partly_crystallised": false, "strongest_bragg_peak_of_the_cations": 0.252, "barriers_ev": {"electrons": 0.365, "holes": 1.822}, "r2scan_gap_at_one_k_point_ev": 2.074, "largest_force_left_ev_angstrom": 0.096, "structure_from_learned_potential": {"lattice_angstrom": [[9.567, 5.524, 0.0], [-9.567, 5.524, 0.0], [0.0, 0.0, 47.792]], "sites_fractional": [["Ga", 0.003, 0.5043, 0.5839], ["Ga", 0.1665, 0.8356, 0.5881], ["Ga", 0.0002, 0.0035, 0.5863], ["Ga", 0.1694, 0.3357, 0.5865], ["Ga", 0.3335, 0.6698, 0.5875], ["Ga", 0.3352, 0.1678, 0.5868], ["Ga", 0.5006, 0.5033, 0.5878], ["Ga", 0.6653, 0.8349, 0.5865], ["Ga", 0.5004, 0.0011, 0.5873], ["Ga", 0.666, 0.3355, 0.5877], ["Ga", 0.8333, 0.6691, 0.5871], ["Ga", 0.8393, 0.1779, 0.5885], ["N", 0.1706, 0.6737, 0.5731], ["N", 0.3333, 0.0006, 0.5739], ["N", 0.1684, 0.1686, 0.573], ["N", 0.3344, 0.5033, 0.5737], ["N", 0.4999, 0.8343, 0.5732], ["N", 0.5008, 0.3366, 0.5741], ["N", 0.6661, 0.669, 0.5732], ["N", 0.8322, 0.0052, 0.5743], ["N", 0.6689, 0.1703, 0.5746], ["N", 0.8317, 0.5011, 0.5736], ["N", 0.0006, 0.8361, 0.574], ["N", 0.0038, 0.3354, 0.5727], ["Ga", 0.1684, 0.6686, 0.5326], ["Ga", 0.3331, 0.9997, 0.5331], ["Ga", 0.1671, 0.167, 0.5327], ["Ga", 0.3337, 0.5007, 0.533], ["Ga", 0.4999, 0.8332, 0.5329], ["Ga", 0.5001, 0.334, 0.5331], ["Ga", 0.6663, 0.6669, 0.5329], ["Ga", 0.833, 0.0009, 0.5332], ["Ga", 0.6672, 0.1671, 0.5334], ["Ga", 0.8323, 0.4999, 0.5328], ["Ga", 0.0003, 0.8336, 0.5331], ["Ga", 0.0004, 0.3325, 0.5324], ["N", 0.0, 0.5, 0.5193], ["N", 0.1667, 0.8333, 0.5193], ["N", 0.0, 0.0, 0.5193], ["N", 0.1667, 0.3333, 0.5193], ["N", 0.3333, 0.6667, 0.5193], ["N", 0.3333, 0.1667, 0.5193], ["N", 0.5, 0.5, 0.5193], ["N", 0.6667, 0.8333, 0.5193], ["N", 0.5, 0.0, 0.5193], ["N", 0.6667, 0.3333, 0.5193], ["N", 0.8333, 0.6667, 0.5193], ["N", 0.8333, 0.1667, 0.5193], ["Ga", 0.0, 0.5, 0.4784], ["Ga", 0.1667, 0.8333, 0.4784], ["Ga", 0.0, 0.0, 0.4784], ["Ga", 0.1667, 0.3333, 0.4784], ["Ga", 0.3333, 0.6667, 0.4784], ["Ga", 0.3333, 0.1667, 0.4784], ["Ga", 0.5, 0.5, 0.4784], ["Ga", 0.6667, 0.8333, 0.4784], ["Ga", 0.5, 0.0, 0.4784], ["Ga", 0.6667, 0.3333, 0.4784], ["Ga", 0.8333, 0.6667, 0.4784], ["Ga", 0.8333, 0.1667, 0.4784], ["N", 0.1667, 0.6667, 0.465], ["N", 0.3333, 1.0, 0.465], ["N", 0.1667, 0.1667, 0.465], ["N", 0.3333, 0.5, 0.465], ["N", 0.5, 0.8333, 0.465], ["N", 0.5, 0.3333, 0.465], ["N", 0.6667, 0.6667, 0.465], ["N", 0.8333, 1.0, 0.465], ["N", 0.6667, 0.1667, 0.465], ["N", 0.8333, 0.5, 0.465], ["N", 0.0, 0.8333, 0.465], ["N", 1.0, 0.3333, 0.465], ["Ga", 0.1667, 0.6667, 0.424], ["Ga", 0.3333, 1.0, 0.424], ["Ga", 0.1667, 0.1667, 0.424], ["Ga", 0.3333, 0.5, 0.424], ["Ga", 0.5, 0.8333, 0.424], ["Ga", 0.5, 0.3333, 0.424], ["Ga", 0.6667, 0.6667, 0.424], ["Ga", 0.8333, 1.0, 0.424], ["Ga", 0.6667, 0.1667, 0.424], ["Ga", 0.8333, 0.5, 0.424], ["Ga", 0.0, 0.8333, 0.424], ["Ga", 1.0, 0.3333, 0.424], ["N", 0.0, 0.5, 0.4107], ["N", 0.1667, 0.8333, 0.4107], ["N", 0.0, 0.0, 0.4107], ["N", 0.1667, 0.3333, 0.4107], ["N", 0.3333, 0.6667, 0.4107], ["N", 0.3333, 0.1667, 0.4107], ["N", 0.5, 0.5, 0.4107], ["N", 0.6667, 0.8333, 0.4107], ["N", 0.5, 0.0, 0.4107], ["N", 0.6667, 0.3333, 0.4107], ["N", 0.8333, 0.6667, 0.4107], ["N", 0.8333, 0.1667, 0.4107], ["Ga", 0.0, 0.5, 0.3697], ["Ga", 0.1667, 0.8333, 0.3697], ["Ga", 0.0, 0.0, 0.3697], ["Ga", 0.1667, 0.3333, 0.3697], ["Ga", 0.3333, 0.6667, 0.3697], ["Ga", 0.3333, 0.1667, 0.3697], ["Ga", 0.5, 0.5, 0.3697], ["Ga", 0.6667, 0.8333, 0.3697], ["Ga", 0.5, 0.0, 0.3697], ["Ga", 0.6667, 0.3333, 0.3697], ["Ga", 0.8333, 0.6667, 0.3697], ["Ga", 0.8333, 0.1667, 0.3697], ["N", 0.1667, 0.6667, 0.3563], ["N", 0.3333, 1.0, 0.3563], ["N", 0.1667, 0.1667, 0.3563], ["N", 0.3333, 0.5, 0.3563], ["N", 0.5, 0.8333, 0.3563], ["N", 0.5, 0.3333, 0.3563], ["N", 0.6667, 0.6667, 0.3563], ["N", 0.8333, 1.0, 0.3563], ["N", 0.6667, 0.1667, 0.3563], ["N", 0.8333, 0.5, 0.3563], ["N", 0.0, 0.8333, 0.3563], ["N", 1.0, 0.3333, 0.3563], ["H", 0.3333, 1.0, 0.335], ["H", 0.1667, 0.1667, 0.335], ["H", 0.3333, 0.5, 0.335], ["H", 0.5, 0.8333, 0.335], ["H", 0.6667, 0.6667, 0.335], ["H", 0.6667, 0.1667, 0.335], ["H", 0.8333, 0.5, 0.335], ["H", 0.0, 0.8333, 0.335], ["H", 1.0, 0.3333, 0.335], ["Ga", 0.0033, 0.4943, 0.0003], ["Ga", 0.1687, 0.8322, 0.0013], ["Ga", 0.9984, 0.9937, 0.001], ["Ga", 0.1695, 0.3309, 0.0013], ["Ga", 0.3319, 0.669, 0.9997], ["Ga", 0.3359, 0.1701, 0.9974], ["Ga", 0.5002, 0.5007, 0.996], ["Ga", 0.6648, 0.8279, 0.0022], ["Ga", 0.5008, 0.0036, 0.9993], ["Ga", 0.6697, 0.3351, 0.9992], ["Ga", 0.8359, 0.662, 0.0005], ["Ga", 0.8297, 0.1591, 0.0039], ["N", 0.167, 0.6669, 0.0144], ["N", 0.3334, 0.0028, 0.0125], ["N", 0.167, 0.1618, 0.0127], ["N", 0.3347, 0.5017, 0.0123], ["N", 0.5012, 0.8371, 0.0135], ["N", 0.4991, 0.3355, 0.0124], ["N", 0.6666, 0.6598, 0.0127], ["N", 0.8326, 0.9916, 0.0154], ["N", 0.6663, 0.1674, 0.014], ["N", 0.8371, 0.4978, 0.0138], ["N", 0.0007, 0.8296, 0.0142], ["N", 0.0019, 0.3273, 0.0145], ["Ga", 0.1668, 0.6667, 0.0546], ["Ga", 0.3336, 0.0012, 0.0538], ["Ga", 0.1673, 0.1657, 0.054], ["Ga", 0.3345, 0.5008, 0.0536], ["Ga", 0.4999, 0.8344, 0.0542], ["Ga", 0.4996, 0.3341, 0.0532], ["Ga", 0.6662, 0.6643, 0.0539], ["Ga", 0.8335, 0.9984, 0.0554], ["Ga", 0.6659, 0.1671, 0.0545], ["Ga", 0.8338, 0.4993, 0.0542], ["Ga", 0.9999, 0.8325, 0.0546], ["Ga", 0.0009, 0.3333, 0.0548], ["N", 0.0, 0.5, 0.0677], ["N", 0.1667, 0.8333, 0.0677], ["N", 0.0, 0.0, 0.0677], ["N", 0.1667, 0.3333, 0.0677], ["N", 0.3333, 0.6667, 0.0677], ["N", 0.3333, 0.1667, 0.0677], ["N", 0.5, 0.5, 0.0677], ["N", 0.6667, 0.8333, 0.0677], ["N", 0.5, 0.0, 0.0677], ["N", 0.6667, 0.3333, 0.0677], ["N", 0.8333, 0.6667, 0.0677], ["N", 0.8333, 0.1667, 0.0677], ["Ga", 0.0, 0.5, 0.1087], ["Ga", 0.1667, 0.8333, 0.1087], ["Ga", 0.0, 0.0, 0.1087], ["Ga", 0.1667, 0.3333, 0.1087], ["Ga", 0.3333, 0.6667, 0.1087], ["Ga", 0.3333, 0.1667, 0.1087], ["Ga", 0.5, 0.5, 0.1087], ["Ga", 0.6667, 0.8333, 0.1087], ["Ga", 0.5, 0.0, 0.1087], ["Ga", 0.6667, 0.3333, 0.1087], ["Ga", 0.8333, 0.6667, 0.1087], ["Ga", 0.8333, 0.1667, 0.1087], ["N", 0.1667, 0.6667, 0.1221], ["N", 0.3333, 1.0, 0.1221], ["N", 0.1667, 0.1667, 0.1221], ["N", 0.3333, 0.5, 0.1221], ["N", 0.5, 0.8333, 0.1221], ["N", 0.5, 0.3333, 0.1221], ["N", 0.6667, 0.6667, 0.1221], ["N", 0.8333, 1.0, 0.1221], ["N", 0.6667, 0.1667, 0.1221], ["N", 0.8333, 0.5, 0.1221], ["N", 0.0, 0.8333, 0.1221], ["N", 1.0, 0.3333, 0.1221], ["Ga", 0.1667, 0.6667, 0.163], ["Ga", 0.3333, 1.0, 0.163], ["Ga", 0.1667, 0.1667, 0.163], ["Ga", 0.3333, 0.5, 0.163], ["Ga", 0.5, 0.8333, 0.163], ["Ga", 0.5, 0.3333, 0.163], ["Ga", 0.6667, 0.6667, 0.163], ["Ga", 0.8333, 1.0, 0.163], ["Ga", 0.6667, 0.1667, 0.163], ["Ga", 0.8333, 0.5, 0.163], ["Ga", 0.0, 0.8333, 0.163], ["Ga", 1.0, 0.3333, 0.163], ["N", 0.0, 0.5, 0.1764], ["N", 0.1667, 0.8333, 0.1764], ["N", 0.0, 0.0, 0.1764], ["N", 0.1667, 0.3333, 0.1764], ["N", 0.3333, 0.6667, 0.1764], ["N", 0.3333, 0.1667, 0.1764], ["N", 0.5, 0.5, 0.1764], ["N", 0.6667, 0.8333, 0.1764], ["N", 0.5, 0.0, 0.1764], ["N", 0.6667, 0.3333, 0.1764], ["N", 0.8333, 0.6667, 0.1764], ["N", 0.8333, 0.1667, 0.1764], ["Ga", 0.0, 0.5, 0.2174], ["Ga", 0.1667, 0.8333, 0.2174], ["Ga", 0.0, 0.0, 0.2174], ["Ga", 0.1667, 0.3333, 0.2174], ["Ga", 0.3333, 0.6667, 0.2174], ["Ga", 0.3333, 0.1667, 0.2174], ["Ga", 0.5, 0.5, 0.2174], ["Ga", 0.6667, 0.8333, 0.2174], ["Ga", 0.5, 0.0, 0.2174], ["Ga", 0.6667, 0.3333, 0.2174], ["Ga", 0.8333, 0.6667, 0.2174], ["Ga", 0.8333, 0.1667, 0.2174], ["N", 0.1667, 0.6667, 0.2308], ["N", 0.3333, 1.0, 0.2308], ["N", 0.1667, 0.1667, 0.2308], ["N", 0.3333, 0.5, 0.2308], ["N", 0.5, 0.8333, 0.2308], ["N", 0.5, 0.3333, 0.2308], ["N", 0.6667, 0.6667, 0.2308], ["N", 0.8333, 1.0, 0.2308], ["N", 0.6667, 0.1667, 0.2308], ["N", 0.8333, 0.5, 0.2308], ["N", 0.0, 0.8333, 0.2308], ["N", 1.0, 0.3333, 0.2308], ["H", 0.3333, 1.0, 0.2521], ["H", 0.1667, 0.1667, 0.2521], ["H", 0.3333, 0.5, 0.2521], ["H", 0.5, 0.8333, 0.2521], ["H", 0.6667, 0.6667, 0.2521], ["H", 0.6667, 0.1667, 0.2521], ["H", 0.8333, 0.5, 0.2521], ["H", 0.0, 0.8333, 0.2521], ["H", 1.0, 0.3333, 0.2521], ["Nb", 0.7709, 0.2169, 0.844], ["O", 0.8097, 0.6686, 0.6245], ["O", 0.4488, 0.8653, 0.8523], ["O", 0.1483, 0.8248, 0.627], ["O", 0.4396, 0.5004, 0.781], ["Nb", 0.1352, 0.7966, 0.665], ["Zr", 0.1967, 0.6412, 0.9326], ["O", 0.1048, 0.511, 0.9663], ["O", 0.6399, 0.3663, 0.962], ["O", 0.3, 0.5649, 0.8266], ["O", 0.857, 0.3489, 0.9679], ["O", 0.4524, 0.314, 0.9087], ["Zr", 0.0049, 0.2033, 0.8808], ["O", 0.8264, 0.8523, 0.6703], ["O", 0.0675, 0.8646, 0.7635], ["O", 0.7063, 0.741, 0.7721], ["Zr", 0.3322, 0.5123, 0.6516], ["O", 0.0286, 0.7942, 0.7049], ["O", 0.2668, 0.7902, 0.7965], ["O", 0.66, 0.9912, 0.6714], ["O", 0.2176, 0.0412, 0.7994], ["O", 0.4954, 0.2212, 0.692], ["O", 0.5018, 0.5203, 0.6265], ["O", 0.6644, 0.4942, 0.8002], ["O", 0.9842, 0.4068, 0.918], ["Zr", 0.8174, 0.0234, 0.648], ["O", 0.7431, 0.7598, 0.8307], ["O", 0.9349, 0.1484, 0.9201], ["O", 0.6869, 0.2779, 0.9171], ["O", 0.8647, 0.2047, 0.6279], ["O", 0.9908, 0.1226, 0.6757], ["Nb", 0.5123, 0.1978, 0.9372], ["Zr", 0.823, 0.4584, 0.9353], ["Zr", 0.9844, 0.4129, 0.6552], ["O", 0.1909, 0.2889, 0.8972], ["Nb", 0.7244, 0.6559, 0.8889], ["O", 0.0139, 0.6496, 0.9213], ["Zr", 0.3185, 0.3569, 0.9317], ["O", 0.6603, 0.5012, 0.6743], ["O", 0.5366, 0.814, 0.7989], ["Nb", 0.9837, 0.3037, 0.9489], ["O", 0.0203, 0.5032, 0.6207], ["Nb", 0.6428, 0.3322, 0.665], ["O", 0.6392, 0.918, 0.918], ["O", 0.16, 0.4621, 0.6731], ["Nb", 0.3177, 0.4146, 0.8097], ["O", 0.8504, 0.8195, 0.9153], ["O", 0.1694, 0.2771, 0.7906], ["Nb", 0.3875, 0.7606, 0.8204], ["Nb", 0.6304, 0.5566, 0.7667], ["Nb", 0.9802, 0.9667, 0.6954], ["O", 0.4694, 0.5209, 0.9576], ["Nb", 0.0127, 0.8083, 0.9399], ["O", 0.9497, 0.6971, 0.8069], ["Zr", 0.7542, 0.895, 0.8051], ["O", 0.5343, 0.4728, 0.7303], ["O", 0.7463, 0.085, 0.8178], ["O", 0.6464, 0.3208, 0.6267], ["O", 0.1396, 0.9912, 0.6732], ["O", 0.3508, 0.2075, 0.9581], ["Nb", 0.4107, 0.3118, 0.7107], ["O", 0.6606, 0.8112, 0.9636], ["Zr", 0.6752, 0.6675, 0.6503], ["O", 0.869, 0.6497, 0.9622], ["Zr", 0.4747, 0.2813, 0.8674], ["O", 0.0458, 0.0664, 0.7288], ["Zr", 0.8164, 0.9581, 0.9388], ["O", 0.7994, 0.5679, 0.7484], ["O", 0.3073, 0.2069, 0.7397], ["O", 0.8295, 0.8279, 0.7238], ["O", 0.1945, 0.3379, 0.6254], ["O", 0.5112, 0.0707, 0.9629], ["Zr", 0.4819, 0.8504, 0.6535], ["O", 0.7971, 0.3324, 0.6774], ["O", 0.9789, 0.9445, 0.9622], ["O", 0.3846, 0.3423, 0.8354], ["O", 0.7162, 0.5383, 0.915], ["O", 0.443, 0.0666, 0.906], ["O", 0.9679, 0.3059, 0.8509], ["O", 0.3211, 0.1586, 0.625], ["O", 0.308, 0.8273, 0.6751], ["O", 0.0013, 0.0341, 0.6244], ["O", 0.3609, 0.7279, 0.9627], ["Zr", 0.4939, 0.7081, 0.9339], ["O", 0.3148, 0.3274, 0.6789], ["Nb", 0.9253, 0.7499, 0.7376], ["O", 0.4995, 0.6734, 0.67], ["O", 0.8184, 0.4273, 0.8358], ["Zr", 0.1201, 0.0959, 0.7686], ["O", 0.1635, 0.829, 0.9616], ["O", 0.8501, 0.1193, 0.967], ["O", 0.6681, 0.8418, 0.6262], ["O", 0.9392, 0.0043, 0.7876], ["O", 0.0175, 0.6109, 0.6692], ["Nb", 0.798, 0.5814, 0.8321], ["Zr", 0.5296, 0.9654, 0.8904], ["O", 0.5657, 0.6669, 0.8966], ["O", 0.7487, 0.1044, 0.8755], ["O", 0.1509, 0.2985, 0.9615], ["Nb", 0.136, 0.8496, 0.803], ["O", 0.1226, 0.9199, 0.9077], ["O", 0.5849, 0.1957, 0.8544], ["O", 0.2774, 0.1077, 0.8658], ["O", 0.1511, 0.8521, 0.8425], ["O", 0.9936, 0.0296, 0.8643], ["O", 0.4947, 0.9785, 0.6247], ["Nb", 0.1094, 0.9526, 0.87], ["O", 0.3442, 0.6687, 0.6265], ["Zr", 0.1782, 0.1636, 0.6462], ["O", 0.8927, 0.709, 0.8648], ["O", 0.6362, 0.4972, 0.8607], ["O", 0.373, 0.7839, 0.9099], ["O", 0.2922, 0.5298, 0.9239]]}, "structure_after_r2scan": {"lattice_angstrom": [[9.567, 5.524, 0.0], [-9.567, 5.524, 0.0], [0.0, 0.0, 47.792]], "sites_fractional": [["Ga", 0.003, 0.5033, 0.5839], ["Ga", 0.1663, 0.8348, 0.588], ["Ga", 0.0003, 0.0032, 0.5867], ["Ga", 0.1693, 0.3348, 0.5868], ["Ga", 0.3334, 0.6688, 0.5875], ["Ga", 0.3346, 0.1668, 0.5873], ["Ga", 0.5004, 0.5025, 0.5877], ["Ga", 0.6657, 0.8345, 0.5866], ["Ga", 0.5001, 0.0001, 0.5873], ["Ga", 0.6658, 0.3343, 0.5877], ["Ga", 0.8332, 0.6685, 0.5873], ["Ga", 0.8389, 0.1767, 0.5885], ["N", 0.1706, 0.673, 0.5732], ["N", 0.3332, 0.0003, 0.574], ["N", 0.1684, 0.1681, 0.5733], ["N", 0.3341, 0.5024, 0.5738], ["N", 0.5, 0.8334, 0.5734], ["N", 0.5005, 0.3356, 0.5744], ["N", 0.6661, 0.6686, 0.5734], ["N", 0.8326, 0.0047, 0.5745], ["N", 0.6688, 0.1694, 0.5746], ["N", 0.8319, 0.5006, 0.5738], ["N", 0.0004, 0.8358, 0.5742], ["N", 0.0038, 0.3344, 0.5729], ["Ga", 0.1684, 0.6686, 0.5326], ["Ga", 0.3331, 0.9998, 0.5332], ["Ga", 0.1671, 0.167, 0.5328], ["Ga", 0.3335, 0.5005, 0.5331], ["Ga", 0.4999, 0.8331, 0.5329], ["Ga", 0.5, 0.3338, 0.5332], ["Ga", 0.6663, 0.6669, 0.5329], ["Ga", 0.8331, 0.0009, 0.5333], ["Ga", 0.6672, 0.167, 0.5334], ["Ga", 0.8323, 0.5, 0.5329], ["Ga", 0.0003, 0.8337, 0.5332], ["Ga", 0.0005, 0.3324, 0.5325], ["N", 0.0, 0.5, 0.5193], ["N", 0.1667, 0.8333, 0.5193], ["N", 0.0, 0.0, 0.5193], ["N", 0.1667, 0.3333, 0.5193], ["N", 0.3333, 0.6667, 0.5193], ["N", 0.3333, 0.1667, 0.5193], ["N", 0.5, 0.5, 0.5193], ["N", 0.6667, 0.8333, 0.5193], ["N", 0.5, 0.0, 0.5193], ["N", 0.6667, 0.3333, 0.5193], ["N", 0.8333, 0.6667, 0.5193], ["N", 0.8333, 0.1667, 0.5193], ["Ga", 0.0, 0.5, 0.4784], ["Ga", 0.1667, 0.8333, 0.4784], ["Ga", 0.0, 0.0, 0.4784], ["Ga", 0.1667, 0.3333, 0.4784], ["Ga", 0.3333, 0.6667, 0.4784], ["Ga", 0.3333, 0.1667, 0.4784], ["Ga", 0.5, 0.5, 0.4784], ["Ga", 0.6667, 0.8333, 0.4784], ["Ga", 0.5, 0.0, 0.4784], ["Ga", 0.6667, 0.3333, 0.4784], ["Ga", 0.8333, 0.6667, 0.4784], ["Ga", 0.8333, 0.1667, 0.4784], ["N", 0.1667, 0.6667, 0.465], ["N", 0.3333, 1.0, 0.465], ["N", 0.1667, 0.1667, 0.465], ["N", 0.3333, 0.5, 0.465], ["N", 0.5, 0.8333, 0.465], ["N", 0.5, 0.3333, 0.465], ["N", 0.6667, 0.6667, 0.465], ["N", 0.8333, 1.0, 0.465], ["N", 0.6667, 0.1667, 0.465], ["N", 0.8333, 0.5, 0.465], ["N", 0.0, 0.8333, 0.465], ["N", 1.0, 0.3333, 0.465], ["Ga", 0.1667, 0.6667, 0.424], ["Ga", 0.3333, 1.0, 0.424], ["Ga", 0.1667, 0.1667, 0.424], ["Ga", 0.3333, 0.5, 0.424], ["Ga", 0.5, 0.8333, 0.424], ["Ga", 0.5, 0.3333, 0.424], ["Ga", 0.6667, 0.6667, 0.424], ["Ga", 0.8333, 1.0, 0.424], ["Ga", 0.6667, 0.1667, 0.424], ["Ga", 0.8333, 0.5, 0.424], ["Ga", 0.0, 0.8333, 0.424], ["Ga", 1.0, 0.3333, 0.424], ["N", 0.0, 0.5, 0.4107], ["N", 0.1667, 0.8333, 0.4107], ["N", 0.0, 0.0, 0.4107], ["N", 0.1667, 0.3333, 0.4107], ["N", 0.3333, 0.6667, 0.4107], ["N", 0.3333, 0.1667, 0.4107], ["N", 0.5, 0.5, 0.4107], ["N", 0.6667, 0.8333, 0.4107], ["N", 0.5, 0.0, 0.4107], ["N", 0.6667, 0.3333, 0.4107], ["N", 0.8333, 0.6667, 0.4107], ["N", 0.8333, 0.1667, 0.4107], ["Ga", 0.0, 0.5, 0.3697], ["Ga", 0.1667, 0.8333, 0.3697], ["Ga", 0.0, 0.0, 0.3697], ["Ga", 0.1667, 0.3333, 0.3697], ["Ga", 0.3333, 0.6667, 0.3697], ["Ga", 0.3333, 0.1667, 0.3697], ["Ga", 0.5, 0.5, 0.3697], ["Ga", 0.6667, 0.8333, 0.3697], ["Ga", 0.5, 0.0, 0.3697], ["Ga", 0.6667, 0.3333, 0.3697], ["Ga", 0.8333, 0.6667, 0.3697], ["Ga", 0.8333, 0.1667, 0.3697], ["N", 0.1667, 0.6667, 0.3563], ["N", 0.3333, 1.0, 0.3563], ["N", 0.1667, 0.1667, 0.3563], ["N", 0.3333, 0.5, 0.3563], ["N", 0.5, 0.8333, 0.3563], ["N", 0.5, 0.3333, 0.3563], ["N", 0.6667, 0.6667, 0.3563], ["N", 0.8333, 1.0, 0.3563], ["N", 0.6667, 0.1667, 0.3563], ["N", 0.8333, 0.5, 0.3563], ["N", 0.0, 0.8333, 0.3563], ["N", 1.0, 0.3333, 0.3563], ["H", 0.3333, 1.0, 0.335], ["H", 0.1667, 0.1667, 0.335], ["H", 0.3333, 0.5, 0.335], ["H", 0.5, 0.8333, 0.335], ["H", 0.6667, 0.6667, 0.335], ["H", 0.6667, 0.1667, 0.335], ["H", 0.8333, 0.5, 0.335], ["H", 0.0, 0.8333, 0.335], ["H", 1.0, 0.3333, 0.335], ["Ga", 0.0005, 0.4909, 0.9989], ["Ga", 0.1668, 0.8349, 0.0019], ["Ga", 0.9973, 0.9942, 0.0003], ["Ga", 0.1683, 0.3303, 0.0002], ["Ga", 0.3285, 0.666, 0.9984], ["Ga", 0.3358, 0.1683, 0.9978], ["Ga", 0.4994, 0.4994, 0.9969], ["Ga", 0.663, 0.8265, 0.002], ["Ga", 0.5003, 0.0026, 0.9994], ["Ga", 0.6698, 0.3373, 0.9994], ["Ga", 0.8346, 0.6633, 0.0004], ["Ga", 0.8283, 0.1593, 0.0032], ["N", 0.1644, 0.6663, 0.0131], ["N", 0.3345, 0.0028, 0.0129], ["N", 0.1667, 0.1615, 0.0124], ["N", 0.3333, 0.5005, 0.0121], ["N", 0.4984, 0.8346, 0.0129], ["N", 0.4989, 0.3346, 0.0126], ["N", 0.6654, 0.6597, 0.013], ["N", 0.8312, 0.9924, 0.0146], ["N", 0.6658, 0.1685, 0.0136], ["N", 0.8366, 0.4996, 0.0136], ["N", 0.9982, 0.8307, 0.0143], ["N", 0.0007, 0.3257, 0.0141], ["Ga", 0.1663, 0.6663, 0.054], ["Ga", 0.334, 0.0014, 0.054], ["Ga", 0.1671, 0.1659, 0.0538], ["Ga", 0.334, 0.5005, 0.0535], ["Ga", 0.4993, 0.8338, 0.054], ["Ga", 0.4996, 0.334, 0.0535], ["Ga", 0.6662, 0.6645, 0.0541], ["Ga", 0.8334, 0.9987, 0.055], ["Ga", 0.666, 0.1673, 0.0544], ["Ga", 0.8339, 0.4999, 0.0542], ["Ga", 0.9993, 0.8327, 0.0547], ["Ga", 0.0008, 0.3331, 0.0546], ["N", 0.0, 0.5, 0.0677], ["N", 0.1667, 0.8333, 0.0677], ["N", 0.0, 0.0, 0.0677], ["N", 0.1667, 0.3333, 0.0677], ["N", 0.3333, 0.6667, 0.0677], ["N", 0.3333, 0.1667, 0.0677], ["N", 0.5, 0.5, 0.0677], ["N", 0.6667, 0.8333, 0.0677], ["N", 0.5, 0.0, 0.0677], ["N", 0.6667, 0.3333, 0.0677], ["N", 0.8333, 0.6667, 0.0677], ["N", 0.8333, 0.1667, 0.0677], ["Ga", 0.0, 0.5, 0.1087], ["Ga", 0.1667, 0.8333, 0.1087], ["Ga", 0.0, 0.0, 0.1087], ["Ga", 0.1667, 0.3333, 0.1087], ["Ga", 0.3333, 0.6667, 0.1087], ["Ga", 0.3333, 0.1667, 0.1087], ["Ga", 0.5, 0.5, 0.1087], ["Ga", 0.6667, 0.8333, 0.1087], ["Ga", 0.5, 0.0, 0.1087], ["Ga", 0.6667, 0.3333, 0.1087], ["Ga", 0.8333, 0.6667, 0.1087], ["Ga", 0.8333, 0.1667, 0.1087], ["N", 0.1667, 0.6667, 0.1221], ["N", 0.3333, 1.0, 0.1221], ["N", 0.1667, 0.1667, 0.1221], ["N", 0.3333, 0.5, 0.1221], ["N", 0.5, 0.8333, 0.1221], ["N", 0.5, 0.3333, 0.1221], ["N", 0.6667, 0.6667, 0.1221], ["N", 0.8333, 1.0, 0.1221], ["N", 0.6667, 0.1667, 0.1221], ["N", 0.8333, 0.5, 0.1221], ["N", 0.0, 0.8333, 0.1221], ["N", 1.0, 0.3333, 0.1221], ["Ga", 0.1667, 0.6667, 0.163], ["Ga", 0.3333, 1.0, 0.163], ["Ga", 0.1667, 0.1667, 0.163], ["Ga", 0.3333, 0.5, 0.163], ["Ga", 0.5, 0.8333, 0.163], ["Ga", 0.5, 0.3333, 0.163], ["Ga", 0.6667, 0.6667, 0.163], ["Ga", 0.8333, 1.0, 0.163], ["Ga", 0.6667, 0.1667, 0.163], ["Ga", 0.8333, 0.5, 0.163], ["Ga", 0.0, 0.8333, 0.163], ["Ga", 1.0, 0.3333, 0.163], ["N", 0.0, 0.5, 0.1764], ["N", 0.1667, 0.8333, 0.1764], ["N", 0.0, 0.0, 0.1764], ["N", 0.1667, 0.3333, 0.1764], ["N", 0.3333, 0.6667, 0.1764], ["N", 0.3333, 0.1667, 0.1764], ["N", 0.5, 0.5, 0.1764], ["N", 0.6667, 0.8333, 0.1764], ["N", 0.5, 0.0, 0.1764], ["N", 0.6667, 0.3333, 0.1764], ["N", 0.8333, 0.6667, 0.1764], ["N", 0.8333, 0.1667, 0.1764], ["Ga", 0.0, 0.5, 0.2174], ["Ga", 0.1667, 0.8333, 0.2174], ["Ga", 0.0, 0.0, 0.2174], ["Ga", 0.1667, 0.3333, 0.2174], ["Ga", 0.3333, 0.6667, 0.2174], ["Ga", 0.3333, 0.1667, 0.2174], ["Ga", 0.5, 0.5, 0.2174], ["Ga", 0.6667, 0.8333, 0.2174], ["Ga", 0.5, 0.0, 0.2174], ["Ga", 0.6667, 0.3333, 0.2174], ["Ga", 0.8333, 0.6667, 0.2174], ["Ga", 0.8333, 0.1667, 0.2174], ["N", 0.1667, 0.6667, 0.2308], ["N", 0.3333, 1.0, 0.2308], ["N", 0.1667, 0.1667, 0.2308], ["N", 0.3333, 0.5, 0.2308], ["N", 0.5, 0.8333, 0.2308], ["N", 0.5, 0.3333, 0.2308], ["N", 0.6667, 0.6667, 0.2308], ["N", 0.8333, 1.0, 0.2308], ["N", 0.6667, 0.1667, 0.2308], ["N", 0.8333, 0.5, 0.2308], ["N", 0.0, 0.8333, 0.2308], ["N", 1.0, 0.3333, 0.2308], ["H", 0.3333, 1.0, 0.2521], ["H", 0.1667, 0.1667, 0.2521], ["H", 0.3333, 0.5, 0.2521], ["H", 0.5, 0.8333, 0.2521], ["H", 0.6667, 0.6667, 0.2521], ["H", 0.6667, 0.1667, 0.2521], ["H", 0.8333, 0.5, 0.2521], ["H", 0.0, 0.8333, 0.2521], ["H", 1.0, 0.3333, 0.2521], ["Nb", 0.7763, 0.1877, 0.8453], ["O", 0.8098, 0.669, 0.6248], ["O", 0.4513, 0.8483, 0.8501], ["O", 0.1491, 0.8251, 0.627], ["O", 0.4599, 0.4681, 0.7886], ["Nb", 0.1358, 0.799, 0.6649], ["Zr", 0.1936, 0.6185, 0.9305], ["O", 0.1221, 0.4988, 0.9668], ["O", 0.6405, 0.3652, 0.9615], ["O", 0.3023, 0.5453, 0.8264], ["O", 0.8726, 0.3712, 0.9676], ["O", 0.463, 0.307, 0.9097], ["Zr", 0.0173, 0.1625, 0.8807], ["O", 0.8207, 0.8459, 0.672], ["O", 0.0653, 0.8475, 0.763], ["O", 0.7248, 0.708, 0.78], ["Zr", 0.331, 0.5098, 0.6518], ["O", 0.0233, 0.7904, 0.7049], ["O", 0.2775, 0.768, 0.792], ["O", 0.6592, 0.99, 0.6714], ["O", 0.2209, 0.016, 0.799], ["O", 0.4926, 0.2138, 0.6927], ["O", 0.5014, 0.5187, 0.6265], ["O", 0.6929, 0.4532, 0.8009], ["O", 0.001, 0.4151, 0.9175], ["Zr", 0.8182, 0.0219, 0.6485], ["O", 0.7388, 0.7857, 0.8459], ["O", 0.9359, 0.1475, 0.9188], ["O", 0.6991, 0.2774, 0.9181], ["O", 0.8622, 0.1993, 0.628], ["O", 0.9873, 0.115, 0.6772], ["Nb", 0.5226, 0.195, 0.9376], ["Zr", 0.8201, 0.4689, 0.9341], ["Zr", 0.9835, 0.4169, 0.6559], ["O", 0.2004, 0.2554, 0.8975], ["Nb", 0.7313, 0.6789, 0.8823], ["O", 0.0228, 0.6473, 0.9262], ["Zr", 0.3206, 0.3412, 0.9323], ["O", 0.654, 0.4948, 0.6745], ["O", 0.5441, 0.7854, 0.7994], ["Nb", 0.9858, 0.3055, 0.9481], ["O", 0.0234, 0.5, 0.6208], ["Nb", 0.6381, 0.3264, 0.665], ["O", 0.6259, 0.9008, 0.9184], ["O", 0.1592, 0.4608, 0.6733], ["Nb", 0.3204, 0.3878, 0.8141], ["O", 0.8547, 0.8375, 0.9116], ["O", 0.1786, 0.2556, 0.7928], ["Nb", 0.3892, 0.7395, 0.8188], ["Nb", 0.6439, 0.5255, 0.7707], ["Nb", 0.9725, 0.9571, 0.6969], ["O", 0.4717, 0.5125, 0.9581], ["Nb", 0.0103, 0.8121, 0.9399], ["O", 0.9562, 0.677, 0.8066], ["Zr", 0.7582, 0.8786, 0.8101], ["O", 0.5313, 0.4474, 0.7352], ["O", 0.7476, 0.0622, 0.8172], ["O", 0.6486, 0.3217, 0.6268], ["O", 0.1351, 0.9878, 0.6741], ["O", 0.355, 0.199, 0.9585], ["Nb", 0.4066, 0.2991, 0.7121], ["O", 0.6596, 0.8057, 0.9636], ["Zr", 0.6728, 0.663, 0.6504], ["O", 0.8593, 0.6558, 0.9614], ["Zr", 0.4614, 0.2303, 0.8703], ["O", 0.0276, 0.0482, 0.7315], ["Zr", 0.8097, 0.9592, 0.9383], ["O", 0.8015, 0.546, 0.7472], ["O", 0.295, 0.1816, 0.7389], ["O", 0.8179, 0.8082, 0.726], ["O", 0.1943, 0.3347, 0.6259], ["O", 0.5148, 0.0622, 0.9622], ["Zr", 0.4818, 0.8491, 0.6534], ["O", 0.794, 0.3308, 0.6777], ["O", 0.9697, 0.9474, 0.9615], ["O", 0.3789, 0.3155, 0.8418], ["O", 0.7537, 0.5608, 0.9072], ["O", 0.4602, 0.0718, 0.9034], ["O", 0.9753, 0.2626, 0.8522], ["O", 0.3194, 0.1577, 0.6256], ["O", 0.3082, 0.8285, 0.6749], ["O", 0.0016, 0.0319, 0.625], ["O", 0.3586, 0.7188, 0.9607], ["Zr", 0.4933, 0.6921, 0.9347], ["O", 0.3154, 0.3239, 0.6803], ["Nb", 0.9188, 0.7327, 0.7376], ["O", 0.4982, 0.6713, 0.67], ["O", 0.8556, 0.4067, 0.8404], ["Zr", 0.116, 0.073, 0.77], ["O", 0.1581, 0.8553, 0.9632], ["O", 0.8385, 0.1252, 0.9652], ["O", 0.6693, 0.8414, 0.6264], ["O", 0.9412, 0.9805, 0.792], ["O", 0.0169, 0.6121, 0.6692], ["Nb", 0.8207, 0.5458, 0.8335], ["Zr", 0.5179, 0.9389, 0.8894], ["O", 0.5669, 0.6538, 0.8966], ["O", 0.7369, 0.0664, 0.8749], ["O", 0.1451, 0.2835, 0.9606], ["Nb", 0.145, 0.8248, 0.8006], ["O", 0.1211, 0.8963, 0.9063], ["O", 0.6013, 0.1894, 0.8526], ["O", 0.2858, 0.0572, 0.8638], ["O", 0.1723, 0.8185, 0.8394], ["O", 0.0149, 0.0015, 0.86], ["O", 0.4929, 0.9765, 0.6247], ["Nb", 0.1046, 0.9012, 0.8675], ["O", 0.3444, 0.6665, 0.6265], ["Zr", 0.1775, 0.1616, 0.6473], ["O", 0.9261, 0.7091, 0.8618], ["O", 0.6646, 0.5104, 0.8563], ["O", 0.3618, 0.7639, 0.9074], ["O", 0.2979, 0.5118, 0.9223]]}, "definitions": "The barrier for holes is the channel's valence edge less the insulator's, and that for electrons is the insulator's conduction edge less the channel's. By our own rule, the glass's valence edge passes over one filled level for every 20 anions, which in oxides usually puts it 0.2 to 0.7 eV under the highest, and with nitrogen can put it further. Its conduction edge passes over up to as many empty levels that are spread over fewer than ten atoms.", "run_times": ["r²SCAN and HSE06 on the channel's crystal (4 atoms): 11 s on 16 vCPUs (Intel Xeon).", "melt, quench and vibrations of the glass with PET-MAD, 6 runs (104 atoms): 1,375 to 3,407 s each on 4 vCPUs (AMD EPYC).", "r²SCAN relaxation of the glass in the DFT code, 6 runs (104 atoms): 131 to 710 s each on 16 vCPUs (AMD EPYC, Intel Xeon).", "levels of the glass in the DFT code, once with HSE06 and twice with dielectric-dependent PBE0, 6 runs (104 atoms): 234 to 483 s each on 16 vCPUs (AMD EPYC, Intel Xeon).", "melt and quench of the insulator on the channel with PET-MAD, 10 runs (281 atoms): 686 to 1,755 s each on 16 vCPUs (AMD EPYC, Intel Xeon).", "r²SCAN relaxation of the stack in the DFT code, 10 runs (371 atoms): 655 to 1,370 s each on 16 vCPUs (Intel Xeon)."]}